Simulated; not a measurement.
{"formula": "AgTaO3", "space_group": "R-3c", "property": "doping limits", "method": {"name": "r²SCAN supercells of the charged native defects, at one k-point, corrected for their size, and set against HSE06's band edges", "program": "VASP 6.6.1, with our DFT code for the band edges and the permittivity, and pydefect 0.10.1 for the correction", "known_error": "Where two crystals' limits differed by 0.75 eV or more, the one with the lower value had reached the higher measured carrier density in 26 of 26 p-type pairs, mostly against three oxides, and 36 of 47 n-type ones, and in wide gaps the limits can be too hopeful by 0.7 eV or more."}, "notes": ["A limit is the Fermi level at which the first of these native defects costs nothing, and says nothing of whether a dopant dissolves or is shallow.", "The remaining notes are on the crystal's structure and ground state.", "r²SCAN puts Cu's and Ag's filled d levels too high, so such a compound's gap is typically 0.8 to 1.5 eV too narrow, and can close."], "values": {"host_band_gap_eV": 3.37, "p_type_limit_above_valence_band_eV": 0.96, "n_type_limit_below_conduction_band_eV": 1.74, "growth_for_these_limits": "the one that needs the least gas"}, "structure": {"cell": {"a": 5.522, "c": 13.763}, "sites": [["Ag", "6a", 0, 0, 0.25], ["Ta", "6b", 0, 0, 0], ["O", "18e", 0.442, 0, 0.25]], "relaxed_in": "r²SCAN", "starting_structure": "a calculated one from the Materials Project"}, "ground_state": {"method": "r²SCAN", "program": "our DFT code", "energy_above_hull_meV_per_atom": 0, "magnetic_order": "none"}, "notes_on_the_results": {"notes": ["The limits are from vacancies of Ag, Ta and O; interstitial Ag, Ta and O; the antisites O on Ag, O on Ta, Ag on O, Ta on O, Ta on Ag and Ag on Ta. Net charges are in brackets, with any spin. With its electrons paired, each is taken at its usual charges, or, if it has none, at growing charges of both signs, up to one that is too great for it, and beyond 4 only as far as its ions' full charges lead. Unpaired electrons are tried where one of those states has a level for them. A listed state needn't be the defect's stable one anywhere in the gap, and at a high charge may include carriers that the host traps beside it. The supercell has 60 atoms, and its images lie 9.6 Å apart. There, at one mean-value k-point, away from Γ, VASP relaxed 77 defect structures with PBEsol, and then, with r²SCAN, each defect's best at each charge that it held. A relaxation stops, often at its first step in the second functional, once it is predicted to gain under 4 meV more in the first or 8 meV in the second, and that gain is counted. One that runs out of steps may have up to 50 meV left. The size correction (after Kumagai and Oba) uses a static permittivity taken as over 200. In our DFT code's perturbation theory with r²SCAN a polar vibration is too near zero in frequency to fix the permittivity, and that vibration is taken as real and very soft.", "Aligned by the mean electrostatic potential, HSE06's valence-band top lies 0.84 eV below r²SCAN's, and its conduction-band bottom 0.28 eV above r²SCAN's, whose gap is 2.25 eV with the supercell's settings. These values leave out spin–orbit coupling, which narrows the ground state's gap by 0.06 eV. HSE06 can make a gap this wide too narrow, and both limits too hopeful. In our tests the limits were up to 0.7 eV too hopeful in main-group oxides and nitrides, and the gaps fell shortest in salts, while those of titanates and a tantalate were about right. The chemical potentials are bounded by the crystal's competing phases, calculated in our DFT code with r²SCAN at 0 K, and by O₂ at 1000 K and 1 bar, with free energies from CODATA and the NIST-JANAF tables. Any lower form of its own formula is ignored.", "p-type limit: 0.96 eV, counted from the valence-band top into the gap. With the Fermi level there, Ta on Ag (4+) costs nothing. This is with chemical potentials, counted from the elements at 0 K, of −0.05 eV for Ag, −9.99 eV for Ta and −0.38 eV for O, in equilibrium with solid Ag₂Ta₄O₁₁ from the Materials Project and solid Ag₃O from the Materials Project. By these energies the crystal can't form from O₂ at 1000 K and 1 bar (−1.10 eV for O), so the growth that needs the least of that gas is taken, whether or not it is the best. For p-type doping it is usually the worst.", "In that growth, with the Fermi level at the valence-band top, the formation energies, in the order in which the donors would pin it, are −3.83 eV for Ta on Ag (4+), −3.83 eV for interstitial Ta (6+, spin 1/2), −0.98 eV for the O vacancy (2+), −3.04 eV for Ta on O (7+), −2.09 eV for interstitial Ta (5+), −1.55 eV for Ag on O (4+, spin 1/2), −1.01 eV for the O vacancy (3+, spin 1/2), −0.50 eV for Ag on O (3+), −0.56 eV for Ta on O (6+, spin 1/2), 0.08 eV for interstitial Ag (2+, spin 1/2), 0.92 eV for interstitial Ta (4+, spin 1/2), 1.75 eV for Ta on O (5+), 2.10 eV for O on Ta (4+, spin 1/2), 2.51 eV for O on Ta (3+), 1.95 eV for Ag on O (2+, spin 1/2), 4.80 eV for Ta on O (4+, spin 1/2), 1.66 eV for interstitial Ag (+), 3.62 eV for O on Ta (2+, spin 1/2), 1.91 eV for the O vacancy (+, spin 1/2), 7.92 eV for Ta on O (3+), 3.59 eV for O on Ag (+), 4.29 eV for Ag on O (+), 4.63 eV for O on Ta (+, spin 1), 11.37 eV for Ta on O (2+, spin 1/2) and 14.76 eV for Ta on O (+). Ta on Ag (4+) has 6 O at 1.97 to 2.10 Å, where Ag had 9 O at 2.44 to 2.81 Å (of which 3 O are now 3.34 to 3.39 Å away), and lies 0.6 Å off the site.", "n-type limit: 1.74 eV, counted from the conduction-band bottom into the gap. With the Fermi level there, the Ag vacancy (−) costs nothing. This is in the same growth.", "In that growth, with the Fermi level at the conduction-band bottom, the formation energies, in the order in which the acceptors would pin it, are −1.74 eV for the Ag vacancy (−), −6.14 eV for the Ta vacancy (5−), −4.78 eV for Ag on Ta (4−), −8.31 eV for O on Ta (7−), −3.48 eV for Ag on Ta (3−, spin 1/2), −6.94 eV for O on Ta (6−, spin 1/2), −3.37 eV for O on Ag (3−), −4.09 eV for the Ta vacancy (4−, spin 1/2), −4.49 eV for O on Ta (5−), −1.57 eV for interstitial O (2−), −2.81 eV for O on Ta (4−, spin 1/2), −1.24 eV for O on Ag (2−, spin 1/2), −0.85 eV for O on Ta (3−, spin 1), 0.27 eV for interstitial O (−, spin 1/2), 0.30 eV for O on Ag (−), 1.23 eV for O on Ta (2−, spin 1/2), 3.54 eV for O on Ta (−) and 18.72 eV for Ta on O (−). Around the Ag vacancy (−), its 9 nearest O (at first 2.44 to 2.81 Å away) move about 0.05 Å outwards.", "O on Ag (3+), O on Ag (2+) and Ta on O (8+) are left out, since each doesn't hold that charge here, and takes electrons from the valence band or from distant atoms. Ag on O (−) and Ta on O (3−) are left out, since each doesn't hold that charge here, and gives electrons to the conduction band or to distant atoms. Whether a defect holds a charge was tested only in PBEsol or r²SCAN, so a state that is left out might be held with the Fermi level between r²SCAN's band edge and HSE06's. A hole or an electron in a wide orbital that is made of a band's own states is taken to move with that band's edge from r²SCAN to HSE06. The formation energies above include that change, which is 0.84 eV for the O vacancy (3+, spin 1/2), 1.68 eV for O on Ag (+) and 0.84 eV for O on Ta (4+, spin 1/2)."]}, "run_times": {"this_property": ["Our DFT code, HSE06 single point with band energies (10 atoms, 4×4×4 k-mesh, bands at 2 k-points): 22 s on 16 vCPUs (AMD EPYC).", "Our DFT code, r²SCAN single point with band energies (10 atoms, 196 k-points, bands at 4 k-points): 9 s on 4 vCPUs (AMD EPYC).", "Our DFT code, r²SCAN DFPT Γ-point phonons, permittivity and Born charges with their ground state (10 atoms, 5×5×5 k-mesh, further k-points of its own for the field's response): 20 s on 16 vCPUs (AMD EPYC).", "Our DFT code, r²SCAN DFPT Γ-point phonons with their ground state (10 atoms, 8×8×8 k-mesh): 35 s on 16 vCPUs (AMD EPYC).", "pydefect, finite-size charge corrections, 126 runs: 2 to 3 s each on 4 vCPUs, summing to 4.7 min.", "Its runs, timed or not, include those on the perfect crystal, and any on an element, but not those behind its hull of competing phases."]}}